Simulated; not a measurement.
{"formula": "Mn(PF6)2", "space_group": "P-1", "property": "orbital make-up of the electronic states", "method": {"name": "r²SCAN+U+rVV10 (U = 1.7 eV on Mn), with Löwdin's projections of the states", "program": "our DFT code", "known_error": "In our tests on eleven compounds of Cr to Ni, VASP's U, which acts on other orbitals than our DFT code's, gave the d states 1 to 9 points more of the valence edge, in one made the lowest empty state another band's, and moved the d states' centre up by up to 0.4 eV and the anion's p down by up to 0.6 in the five where those were compared, while another choice of orbitals often changes a share by 10 to 60% of itself."}, "notes": ["Our DFT code projects the states on free atoms' orbitals, made orthogonal by Löwdin's method, and our own script averages over energy, so counts and shares are approximate.", "A shell's centre is the mean energy of the middle 80% of its filled states, over all its element's atoms, and its marks are the means around their 10% and 90% points. Its count includes its share of the bonds, so a formally empty shell has one too.", "What a shell has below the lowest energy that is counted, as in the 2s bands of N, O and F, is left out, so its count can be short.", "Energies are from the valence-band top, and states are counted down to −12 eV. A shell may have gaps between its marks, so its centre is a mean and needn't be a level. Weight in a distant band can pull a mark far out, and the centre too.", "The U lowers the filled states of the shell that it acts on and raises the empty ones, so these figures depend on its size.", "The shares of the highest filled and the lowest empty state are means over any states that are degenerate with them. Those within 0.3 eV can differ, since a flatter band nearby can outweigh that state.", "The rest of the states lies in shells that aren't named, such as most elements' outer s, or in no orbital, as between the atoms. Most metals' empty p shells aren't projected on, so their neighbours' counts and shares take in part of that weight.", "The remaining notes are on the crystal's structure and ground state.", "In our tests on five chlorides and bromides, the gap in r²SCAN with a U was up to 1.5 eV too narrow. We have tested no fluoride, whose gap may be several eV too narrow.", "r²SCAN+U+rVV10 can choose the wrong magnetic order, or give one to a crystal that really has none."], "values": {"filled_shells": {"Mn 3d": {"electrons_per_atom": 5.1, "centre_eV": -1.23, "lower_mark_eV": -4.3, "upper_mark_eV": 0.0}, "P 3p": {"electrons_per_atom": 0.8, "centre_eV": -6.96, "lower_mark_eV": -7.4, "upper_mark_eV": -5.5}, "F 2p": {"electrons_per_atom": 5.6, "centre_eV": -3.8, "lower_mark_eV": -7.2, "upper_mark_eV": -1.7}}, "shares_within_0.3_eV_of_the_valence_band_top_percent": {"Mn 3d": 71, "F 2p": 27, "the rest": 2}, "shares_within_0.3_eV_of_the_conduction_band_bottom_percent": {"Mn 3d": 95, "F 2p": 2, "the rest": 3}, "shares_of_the_highest_filled_state_percent": {"Mn 3d": 71, "F 2p": 27, "the rest": 2}, "shares_of_the_lowest_empty_state_percent": {"Mn 3d": 94, "F 2p": 2, "P 3p": 1, "the rest": 4}}, "structure": {"cell": {"a": 4.787, "b": 5.199, "c": 8.165, "alpha": 74.35, "beta": 90.19, "gamma": 62.11}, "sites": [["Mn", "1a", 0, 0, 0], ["P", "2i", 0.2504, 0.5103, 0.7375], ["F", "2i", -0.0039, 0.7179, 0.574], ["F", "2i", 0.0045, 0.712, 0.8562], ["F", "2i", 0.0791, 0.2895, 0.788], ["F", "2i", 0.4157, 0.7145, 0.7163], ["F", "2i", 0.5057, 0.714, 0.3522], ["F", "2i", 0.5039, 0.7171, 0.0714]], "relaxed_in": "r²SCAN+U+rVV10 (U = 1.7 eV on Mn)", "starting_structure": "a guess, made by putting other elements into another crystal's structure, and relaxing or resizing it with learned potentials"}, "ground_state": {"method": "r²SCAN+U+rVV10", "program": "our DFT code", "energy_above_hull_meV_per_atom": 0, "magnetic_order": "antiferromagnetic"}, "run_times": {"this_property": ["Our DFT code, r²SCAN+U+rVV10 single point with density of states (30 atoms, 72 k-points, 588-point k-mesh for the density of states, spin-polarised): 14 min on 16 vCPUs (AMD EPYC)."]}}